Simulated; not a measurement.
{"formula": "MnRu6Ga5", "space_group": "Cmmm", "property": "plasma frequency and Fermi velocity", "method": {"name": "r²SCAN", "program": "The DFT code and BoltzTraP2 26.3.1", "known_error": "In our tests on 28 metals, its plasma frequencies missed the measured ones by 13% in the median and were mostly too high, most of all in the magnets Fe and FeSn, at 1.7 and 2.6 times the measured."}, "notes": ["BoltzTraP2 interpolated the bands from 10224 irreducible k-points. The sums over the Fermi surface are at 300 K, without spin–orbit coupling. The plasma frequency is Drude's, unscreened. All electrons are taken to have one mean free path λ, which isn't calculated. Correlations that make electrons heavier are left out.", "These are the figures of the magnetic order that is given, and can change much with that order.", "The remaining notes are on the crystal's structure and ground state.", "r²SCAN can give a metal moments that are too large, or that the real one lacks, and can choose the wrong order."], "values": {"plasma_frequency_eV": 3.55, "rms_fermi_velocity_1e5_m_per_s": 2.95, "resistivity_times_mean_free_path_1e-16_ohm_m2": 13.3, "lowest_plasma_frequency_eV": 3.3, "highest_plasma_frequency_eV": 4.0, "resistivity_times_mean_free_path_along_best_axis_1e-16_ohm_m2": 10.5, "resistivity_times_mean_free_path_along_worst_axis_1e-16_ohm_m2": 15.7}, "structure": {"cell": {"a": 4.23, "b": 12.697, "c": 5.992}, "sites": [["Mn", "2a", 0, 0, 0], ["Ru", "4l", 0, 0.5, 0.251], ["Ru", "8n", 0, 0.1669, 0.2499], ["Ga", "2d", 0, 0, 0.5], ["Ga", "4i", 0, 0.3365, 0], ["Ga", "4j", 0, 0.3345, 0.5]], "relaxed_in": "r²SCAN", "starting_structure": "a calculated one from the Alexandria database"}, "ground_state": {"method": "r²SCAN", "program": "dft", "energy_above_hull_meV_per_atom": 0, "magnetic_order": "antiferromagnetic"}, "notes_on_the_results": {"notes": ["The plasma frequency is 4.00 eV along c, 3.32 along a and 3.30 along b, with a root mean square of 3.55. On their own k-mesh, these sums have 0.74 states per eV and atom at the Fermi level.", "The resistivity times λ is 10.5 × 10⁻¹⁶ Ω m² along c, 15.0 along b and 15.7 along a, with a harmonic mean of 13.3."]}, "run_times": {"this_property": ["r²SCAN single point with band energies, 56 runs (24 atoms, 280 k-points, spin-polarised): from 77 s (bands at 77 k-points) to 3.4 min (bands at 330 k-points) on 16 vCPUs (AMD EPYC), summing to 2.3 h.", "BoltzTraP2, band interpolation and Boltzmann transport, 4 runs (24 atoms, 30 bands): from 4 s (77 irreducible k-points) to 14 s (1,328 irreducible k-points) on 4 vCPUs (AMD EPYC), summing to 30 s.", "BoltzTraP2, band interpolation and Boltzmann transport, 2 runs (24 atoms, 30 bands): 44 s (3,707 irreducible k-points) and 3.9 min (10,224 irreducible k-points) on 32 vCPUs (AMD EPYC).", "Together these used 39 vCPU-hours."]}}